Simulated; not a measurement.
{"material": "amorphous Nb₀.₉Nd₀.₁O₂.₄ on 4H-SiC", "family": "amorphous insulators on GaN and silicon carbide", "design": {"channel": "4H-SiC", "host": "Nb", "guest": "Nd", "share": 0.1, "nitrogen": 0}, "what": "one periodic stack of amorphous Nb₀.₉Nd₀.₁O₂.₄ and 4H-SiC(0001), with two interfaces", "formula": "Nb25Nd3C120H24O79Si120", "method": "Quenched from the melt with the learned potential PET-MAD, and partly relaxed in r²SCAN (our DFT code) with the channel's inner planes held. The barriers use this stack's line-up, HSE06 edges for the channel, and dielectric-dependent PBE0 edges for the vibrating glass. The channel is two mirrored halves, whose backs are capped with hydrogen and face each other across a gap.", "check_against_measurements": {"summary": "Barriers for holes were compared with 18 photoemission values from three groups, mostly of simple oxides on GaN. A change of insulator within one group's values was 0.63 eV off, against 1.03 eV for predicting no change, but among the metal oxides alone it was hardly better than predicting no change. Barriers for electrons failed the same check (1.6 eV off, no better than no change), and oxynitrides, the interface's own dipole and the other properties are unchecked.", "properties": {"barrier for holes": {"bar": "missed, with an error in a change of 0.63 eV, where 0.5 was allowed and predicting no change gives 1.03", "least_change_taken_as_resolved": "0.65 eV"}}, "failed": {"barrier for electrons": "an error in a change of 1.63 eV, against a bar of 0.50 and 1.60 for predicting no change"}}, "known_limit": "Against 12 measured cases on GaN and SiC, ten of this method's conduction edges were within about 0.8 eV, as often high as low. MgO's was about 3 eV too low, and that of an oxide of Al and Ti 1.5 eV too high. So a change in the barrier for electrons between insulators was no better than predicting none. Where our DFT code holds a lanthanide's 4f shell in the core, it uses pslibrary's PAW files with an added f projector. That projector was set by agreement with VASP, so a repeat in VASP isn't wholly independent.", "caveats": ["The learned potential treated Nd as La. DFT has Nd with its 4f shell in the core, so the edges leave out any 4f levels.", "By our own rule, a cell is partly crystallised if its cations' strongest Bragg peak is over half a perfect crystal's. Glassy ones have 0.15 to 0.4 of it, and some lie between.", "The hybrid's gaps of these glasses can miss those of real films by about 2 eV either way. Silica's is 9.9 eV against a measured 8.9 (Afanas'ev and Stesmans, 2000), and MgO's barriers on GaN are 2.3 eV for holes and 0.1 for electrons, against a measured 1.2 and 2.8 (Supardan and colleagues, 2019)."], "quench_ps": 13.8, "partly_crystallised": false, "strongest_bragg_peak_of_the_cations": 0.39, "barriers_ev": {"electrons": -0.73, "holes": 2.978}, "r2scan_gap_at_one_k_point_ev": 0.983, "largest_force_left_ev_angstrom": 0.844, "structure_from_learned_potential": {"lattice_angstrom": [[9.228, 5.328, 0.0], [-9.228, 5.328, 0.0], [0.0, 0.0, 49.503]], "sites_fractional": [["Si", 0.9997, 0.4999, 0.5545], ["Si", 0.1675, 0.8342, 0.5532], ["Si", 0.0028, 0.0009, 0.5527], ["Si", 0.1712, 0.3355, 0.5551], ["Si", 0.3348, 0.6702, 0.5532], ["Si", 0.3344, 0.1674, 0.5526], ["Si", 0.5003, 0.5012, 0.5547], ["Si", 0.669, 0.8366, 0.555], ["Si", 0.5012, 0.0011, 0.5531], ["Si", 0.6658, 0.3321, 0.5531], ["Si", 0.8371, 0.6679, 0.5551], ["Si", 0.8337, 0.1653, 0.555], ["C", 0.1659, 0.6668, 0.5409], ["C", 0.3341, 0.0003, 0.5404], ["C", 0.1685, 0.1687, 0.5406], ["C", 0.3349, 0.5027, 0.5412], ["C", 0.5025, 0.8353, 0.5407], ["C", 0.5001, 0.3347, 0.5407], ["C", 0.6691, 0.6682, 0.5426], ["C", 0.8356, 0.0007, 0.5411], ["C", 0.6682, 0.1666, 0.5407], ["C", 0.8334, 0.5, 0.5413], ["C", 0.001, 0.8333, 0.5406], ["C", 0.0017, 0.3335, 0.5425], ["Si", 0.1662, 0.6664, 0.5029], ["Si", 0.3334, 0.9999, 0.5026], ["Si", 0.1669, 0.1673, 0.5028], ["Si", 0.3335, 0.5004, 0.5032], ["Si", 0.5007, 0.8337, 0.5029], ["Si", 0.4999, 0.3338, 0.5028], ["Si", 0.6671, 0.667, 0.5037], ["Si", 0.8334, 0.0001, 0.5031], ["Si", 0.6671, 0.1665, 0.5029], ["Si", 0.8333, 0.5001, 0.5032], ["Si", 0.9998, 0.8329, 0.5028], ["Si", 0.0003, 0.3332, 0.5037], ["C", 0.1667, 0.5, 0.4901], ["C", 0.3333, 0.8333, 0.4901], ["C", 0.1667, 1.0, 0.4901], ["C", 0.3333, 0.3333, 0.4901], ["C", 0.5, 0.6667, 0.4901], ["C", 0.5, 0.1667, 0.4901], ["C", 0.6667, 0.5, 0.4901], ["C", 0.8333, 0.8333, 0.4901], ["C", 0.6667, 1.0, 0.4901], ["C", 0.8333, 0.3333, 0.4901], ["C", 0.0, 0.6667, 0.4901], ["C", 0.0, 0.1667, 0.4901], ["Si", 0.1667, 0.5, 0.4519], ["Si", 0.3333, 0.8333, 0.4519], ["Si", 0.1667, 1.0, 0.4519], ["Si", 0.3333, 0.3333, 0.4519], ["Si", 0.5, 0.6667, 0.4519], ["Si", 0.5, 0.1667, 0.4519], ["Si", 0.6667, 0.5, 0.4519], ["Si", 0.8333, 0.8333, 0.4519], ["Si", 0.6667, 1.0, 0.4519], ["Si", 0.8333, 0.3333, 0.4519], ["Si", 0.0, 0.6667, 0.4519], ["Si", 0.0, 0.1667, 0.4519], ["C", 0.1667, 0.6667, 0.4391], ["C", 0.3333, 0.0, 0.4391], ["C", 0.1667, 0.1667, 0.4391], ["C", 0.3333, 0.5, 0.4391], ["C", 0.5, 0.8333, 0.4391], ["C", 0.5, 0.3333, 0.4391], ["C", 0.6667, 0.6667, 0.4391], ["C", 0.8333, 0.0, 0.4391], ["C", 0.6667, 0.1667, 0.4391], ["C", 0.8333, 0.5, 0.4391], ["C", 0.0, 0.8333, 0.4391], ["C", 0.0, 0.3333, 0.4391], ["Si", 0.1667, 0.6667, 0.401], ["Si", 0.3333, 0.0, 0.401], ["Si", 0.1667, 0.1667, 0.401], ["Si", 0.3333, 0.5, 0.401], ["Si", 0.5, 0.8333, 0.401], ["Si", 0.5, 0.3333, 0.401], ["Si", 0.6667, 0.6667, 0.401], ["Si", 0.8333, 0.0, 0.401], ["Si", 0.6667, 0.1667, 0.401], ["Si", 0.8333, 0.5, 0.401], ["Si", 0.0, 0.8333, 0.401], ["Si", 0.0, 0.3333, 0.401], ["C", 1.0, 0.5, 0.3884], ["C", 0.1667, 0.8333, 0.3884], ["C", 0.0, 0.0, 0.3884], ["C", 0.1667, 0.3333, 0.3884], ["C", 0.3333, 0.6667, 0.3884], ["C", 0.3333, 0.1667, 0.3884], ["C", 0.5, 0.5, 0.3884], ["C", 0.6667, 0.8333, 0.3884], ["C", 0.5, 1.0, 0.3884], ["C", 0.6667, 0.3333, 0.3884], ["C", 0.8333, 0.6667, 0.3884], ["C", 0.8333, 0.1667, 0.3884], ["Si", 1.0, 0.5, 0.3501], ["Si", 0.1667, 0.8333, 0.3501], ["Si", 0.0, 0.0, 0.3501], ["Si", 0.1667, 0.3333, 0.3501], ["Si", 0.3333, 0.6667, 0.3501], ["Si", 0.3333, 0.1667, 0.3501], ["Si", 0.5, 0.5, 0.3501], ["Si", 0.6667, 0.8333, 0.3501], ["Si", 0.5, 1.0, 0.3501], ["Si", 0.6667, 0.3333, 0.3501], ["Si", 0.8333, 0.6667, 0.3501], ["Si", 0.8333, 0.1667, 0.3501], ["C", 0.1667, 0.6667, 0.3374], ["C", 0.3333, 0.0, 0.3374], ["C", 0.1667, 0.1667, 0.3374], ["C", 0.3333, 0.5, 0.3374], ["C", 0.5, 0.8333, 0.3374], ["C", 0.5, 0.3333, 0.3374], ["C", 0.6667, 0.6667, 0.3374], ["C", 0.8333, 0.0, 0.3374], ["C", 0.6667, 0.1667, 0.3374], ["C", 0.8333, 0.5, 0.3374], ["C", 0.0, 0.8333, 0.3374], ["C", 0.0, 0.3333, 0.3374], ["H", 0.1667, 0.6667, 0.3158], ["H", 0.3333, 0.0, 0.3158], ["H", 0.1667, 0.1667, 0.3158], ["H", 0.3333, 0.5, 0.3158], ["H", 0.5, 0.8333, 0.3158], ["H", 0.5, 0.3333, 0.3158], ["H", 0.6667, 0.6667, 0.3158], ["H", 0.8333, 0.0, 0.3158], ["H", 0.6667, 0.1667, 0.3158], ["H", 0.8333, 0.5, 0.3158], ["H", 0.0, 0.8333, 0.3158], ["H", 0.0, 0.3333, 0.3158], ["Si", 0.9977, 0.5023, 0.9997], ["Si", 0.1661, 0.8354, 0.9992], ["Si", 0.0002, 0.0038, 0.9998], ["Si", 0.1692, 0.3387, 0.9998], ["Si", 0.3323, 0.6667, 0.9999], ["Si", 0.3338, 0.1685, 0.9993], ["Si", 0.5006, 0.5051, 0.0001], ["Si", 0.6696, 0.8351, 0.0005], ["Si", 0.498, 0.0012, 0.0018], ["Si", 0.6678, 0.3342, 0.0007], ["Si", 0.8324, 0.6667, 0.0002], ["Si", 0.832, 0.167, 0.0007], ["C", 0.1657, 0.6675, 0.0122], ["C", 0.3322, 0.0012, 0.0132], ["C", 0.1667, 0.1696, 0.0122], ["C", 0.3343, 0.5022, 0.0133], ["C", 0.5005, 0.8341, 0.0122], ["C", 0.5013, 0.3369, 0.0119], ["C", 0.6675, 0.6684, 0.0131], ["C", 0.8341, 0.0025, 0.013], ["C", 0.6667, 0.1678, 0.0135], ["C", 0.8327, 0.5014, 0.0131], ["C", 0.9984, 0.8353, 0.0121], ["C", 0.9994, 0.3352, 0.0119], ["Si", 0.1664, 0.6668, 0.0505], ["Si", 0.3328, 0.0001, 0.0509], ["Si", 0.1667, 0.1671, 0.0505], ["Si", 0.3335, 0.5002, 0.051], ["Si", 0.4999, 0.8331, 0.0508], ["Si", 0.5001, 0.334, 0.0505], ["Si", 0.6668, 0.6668, 0.051], ["Si", 0.8337, 0.0004, 0.051], ["Si", 0.6668, 0.167, 0.0513], ["Si", 0.8333, 0.5004, 0.051], ["Si", 0.9997, 0.8338, 0.0505], ["Si", 0.0001, 0.3338, 0.0506], ["C", 0.1667, 0.5, 0.0635], ["C", 0.3333, 0.8333, 0.0635], ["C", 0.1667, 1.0, 0.0635], ["C", 0.3333, 0.3333, 0.0635], ["C", 0.5, 0.6667, 0.0635], ["C", 0.5, 0.1667, 0.0635], ["C", 0.6667, 0.5, 0.0635], ["C", 0.8333, 0.8333, 0.0635], ["C", 0.6667, 1.0, 0.0635], ["C", 0.8333, 0.3333, 0.0635], ["C", 0.0, 0.6667, 0.0635], ["C", 0.0, 0.1667, 0.0635], ["Si", 0.1667, 0.5, 0.1017], ["Si", 0.3333, 0.8333, 0.1017], ["Si", 0.1667, 1.0, 0.1017], ["Si", 0.3333, 0.3333, 0.1017], ["Si", 0.5, 0.6667, 0.1017], ["Si", 0.5, 0.1667, 0.1017], ["Si", 0.6667, 0.5, 0.1017], ["Si", 0.8333, 0.8333, 0.1017], ["Si", 0.6667, 1.0, 0.1017], ["Si", 0.8333, 0.3333, 0.1017], ["Si", 0.0, 0.6667, 0.1017], ["Si", 0.0, 0.1667, 0.1017], ["C", 0.1667, 0.6667, 0.1145], ["C", 0.3333, 0.0, 0.1145], ["C", 0.1667, 0.1667, 0.1145], ["C", 0.3333, 0.5, 0.1145], ["C", 0.5, 0.8333, 0.1145], ["C", 0.5, 0.3333, 0.1145], ["C", 0.6667, 0.6667, 0.1145], ["C", 0.8333, 0.0, 0.1145], ["C", 0.6667, 0.1667, 0.1145], ["C", 0.8333, 0.5, 0.1145], ["C", 0.0, 0.8333, 0.1145], ["C", 0.0, 0.3333, 0.1145], ["Si", 0.1667, 0.6667, 0.1526], ["Si", 0.3333, 0.0, 0.1526], ["Si", 0.1667, 0.1667, 0.1526], ["Si", 0.3333, 0.5, 0.1526], ["Si", 0.5, 0.8333, 0.1526], ["Si", 0.5, 0.3333, 0.1526], ["Si", 0.6667, 0.6667, 0.1526], ["Si", 0.8333, 0.0, 0.1526], ["Si", 0.6667, 0.1667, 0.1526], ["Si", 0.8333, 0.5, 0.1526], ["Si", 0.0, 0.8333, 0.1526], ["Si", 0.0, 0.3333, 0.1526], ["C", 1.0, 0.5, 0.1652], ["C", 0.1667, 0.8333, 0.1652], ["C", 0.0, 0.0, 0.1652], ["C", 0.1667, 0.3333, 0.1652], ["C", 0.3333, 0.6667, 0.1652], ["C", 0.3333, 0.1667, 0.1652], ["C", 0.5, 0.5, 0.1652], ["C", 0.6667, 0.8333, 0.1652], ["C", 0.5, 1.0, 0.1652], ["C", 0.6667, 0.3333, 0.1652], ["C", 0.8333, 0.6667, 0.1652], ["C", 0.8333, 0.1667, 0.1652], ["Si", 1.0, 0.5, 0.2035], ["Si", 0.1667, 0.8333, 0.2035], ["Si", 0.0, 0.0, 0.2035], ["Si", 0.1667, 0.3333, 0.2035], ["Si", 0.3333, 0.6667, 0.2035], ["Si", 0.3333, 0.1667, 0.2035], ["Si", 0.5, 0.5, 0.2035], ["Si", 0.6667, 0.8333, 0.2035], ["Si", 0.5, 1.0, 0.2035], ["Si", 0.6667, 0.3333, 0.2035], ["Si", 0.8333, 0.6667, 0.2035], ["Si", 0.8333, 0.1667, 0.2035], ["C", 0.1667, 0.6667, 0.2162], ["C", 0.3333, 0.0, 0.2162], ["C", 0.1667, 0.1667, 0.2162], ["C", 0.3333, 0.5, 0.2162], ["C", 0.5, 0.8333, 0.2162], ["C", 0.5, 0.3333, 0.2162], ["C", 0.6667, 0.6667, 0.2162], ["C", 0.8333, 0.0, 0.2162], ["C", 0.6667, 0.1667, 0.2162], ["C", 0.8333, 0.5, 0.2162], ["C", 0.0, 0.8333, 0.2162], ["C", 0.0, 0.3333, 0.2162], ["H", 0.1667, 0.6667, 0.2378], ["H", 0.3333, 0.0, 0.2378], ["H", 0.1667, 0.1667, 0.2378], ["H", 0.3333, 0.5, 0.2378], ["H", 0.5, 0.8333, 0.2378], ["H", 0.5, 0.3333, 0.2378], ["H", 0.6667, 0.6667, 0.2378], ["H", 0.8333, 0.0, 0.2378], ["H", 0.6667, 0.1667, 0.2378], ["H", 0.8333, 0.5, 0.2378], ["H", 0.0, 0.8333, 0.2378], ["H", 0.0, 0.3333, 0.2378], ["O", 0.8575, 0.7139, 0.868], ["O", 0.162, 0.8405, 0.9671], ["O", 0.6801, 0.3252, 0.9673], ["O", 0.8544, 0.1344, 0.812], ["Nb", 0.0443, 0.343, 0.7395], ["Nb", 0.3147, 0.4621, 0.8003], ["O", 0.9875, 0.6951, 0.8146], ["Nb", 0.0166, 0.9087, 0.8644], ["Nd", 0.5831, 0.854, 0.8819], ["O", 0.3383, 0.0056, 0.6255], ["O", 0.3963, 0.4406, 0.7683], ["Nb", 0.5274, 0.1888, 0.6135], ["O", 0.7993, 0.826, 0.7968], ["O", 0.106, 0.3999, 0.7796], ["O", 0.3211, 0.3636, 0.9209], ["O", 0.8227, 0.15, 0.5875], ["O", 0.6086, 0.1141, 0.8719], ["O", 0.6773, 0.5157, 0.7746], ["O", 0.4127, 0.3307, 0.7173], ["O", 0.1721, 0.6948, 0.6309], ["Nb", 0.5558, 0.4835, 0.7423], ["O", 0.3337, 0.1668, 0.9672], ["O", 0.1334, 0.0581, 0.6917], ["O", 0.4604, 0.2989, 0.8745], ["O", 0.1926, 0.5226, 0.913], ["O", 0.0203, 0.5222, 0.8688], ["O", 0.3361, 0.6904, 0.5859], ["O", 0.6893, 0.8362, 0.9676], ["O", 0.8658, 0.2162, 0.7417], ["O", 0.9932, 0.0155, 0.9663], ["O", 0.1325, 0.208, 0.7443], ["Nb", 0.8673, 0.0346, 0.9394], ["O", 0.9951, 0.5076, 0.5875], ["O", 0.8902, 0.4238, 0.8217], ["Nb", 0.6373, 0.1536, 0.9438], ["O", 0.8587, 0.6704, 0.5878], ["O", 0.6237, 0.8707, 0.8345], ["O", 0.0339, 0.5186, 0.732], ["O", 0.7695, 0.3329, 0.9181], ["O", 0.4834, 0.314, 0.6309], ["Nb", 0.7073, 0.0025, 0.6153], ["O", 0.3331, 0.1616, 0.5861], ["O", 0.5982, 0.6495, 0.7304], ["O", 0.1949, 0.1697, 0.6311], ["O", 0.7318, 0.4323, 0.8662], ["O", 0.6737, 0.8542, 0.5875], ["O", 0.8656, 0.5321, 0.6393], ["O", 0.7236, 0.568, 0.8258], ["O", 0.7263, 0.4686, 0.7249], ["O", 0.3424, 0.7035, 0.8702], ["O", 0.1706, 0.8398, 0.5866], ["O", 0.9438, 0.7107, 0.7581], ["Nb", 0.5698, 0.479, 0.8519], ["O", 0.1399, 0.3668, 0.8324], ["O", 0.0294, 0.9827, 0.8308], ["Nb", 0.9844, 0.3322, 0.8114], ["O", 0.382, 0.6424, 0.8042], ["O", 0.4961, 0.0024, 0.5865], ["Nb", 0.8606, 0.5229, 0.9388], ["O", 0.827, 0.9994, 0.6378], ["Nb", 0.2149, 0.2342, 0.711], ["Nb", 0.1607, 0.015, 0.6113], ["O", 0.3302, 0.6549, 0.9672], ["Nb", 0.8317, 0.6718, 0.7921], ["O", 0.3414, 0.4888, 0.6387], ["Nb", 0.6114, 0.2624, 0.8878], ["Nb", 0.923, 0.5944, 0.8492], ["O", 0.9766, 0.5028, 0.9667], ["O", 0.2952, 0.8499, 0.9103], ["Nb", 0.3426, 0.8204, 0.6133], ["O", 0.5085, 0.0166, 0.9685], ["O", 0.8478, 0.9595, 0.865], ["Nb", 0.1025, 0.8818, 0.6749], ["O", 0.1917, 0.3394, 0.5876], ["O", 0.801, 0.8511, 0.9214], ["O", 0.8177, 0.6499, 0.9667], ["O", 0.1354, 0.352, 0.7039], ["O", 0.6902, 0.0344, 0.9238], ["O", 0.0236, 0.003, 0.5857], ["O", 0.4133, 0.4083, 0.8271], ["Nb", 0.6584, 0.6744, 0.9403], ["O", 0.5059, 0.8583, 0.6312], ["Nd", 0.228, 0.0045, 0.9341], ["Nb", 0.194, 0.6887, 0.8898], ["O", 0.6504, 0.3166, 0.5858], ["Nb", 0.3446, 0.3759, 0.6148], ["Nd", 0.195, 0.3011, 0.8843], ["O", 0.489, 0.4927, 0.5874], ["Nb", 0.9779, 0.6326, 0.6136], ["O", 0.551, 0.6097, 0.8704], ["O", 0.8185, 0.1549, 0.967], ["O", 0.1145, 0.7906, 0.8638], ["O", 0.2598, 0.8841, 0.6808], ["O", 0.4962, 0.1526, 0.9207], ["O", 0.6535, 0.1504, 0.6313], ["Nb", 0.9171, 0.6022, 0.727], ["O", 0.9994, 0.6465, 0.9174], ["O", 0.9661, 0.7277, 0.6976], ["O", 0.6956, 0.5407, 0.9231], ["O", 0.1807, 0.3623, 0.967], ["Nb", 0.8101, 0.9514, 0.8265], ["O", 0.9975, 0.1657, 0.9173], ["O", 0.5051, 0.5292, 0.9668], ["Nb", 0.3045, 0.5058, 0.9405], ["O", 0.1358, 0.0525, 0.889], ["O", 0.0452, 0.8536, 0.6366], ["O", 0.4994, 0.6663, 0.9233]]}, "structure_after_r2scan": {"lattice_angstrom": [[9.228, 5.328, 0.0], [-9.228, 5.328, 0.0], [0.0, 0.0, 49.503]], "sites_fractional": [["Si", 0.9998, 0.5012, 0.5545], ["Si", 0.1666, 0.8343, 0.5529], ["Si", 0.0046, 0.0031, 0.5527], ["Si", 0.1729, 0.3376, 0.5549], ["Si", 0.3364, 0.6719, 0.5528], ["Si", 0.3352, 0.1685, 0.5522], ["Si", 0.5017, 0.5027, 0.554], ["Si", 0.6703, 0.8385, 0.5548], ["Si", 0.5017, 0.0021, 0.5526], ["Si", 0.6662, 0.3328, 0.5527], ["Si", 0.8369, 0.669, 0.5545], ["Si", 0.8347, 0.1668, 0.5545], ["C", 0.1664, 0.6673, 0.541], ["C", 0.3339, 0.0007, 0.5405], ["C", 0.1696, 0.1705, 0.5406], ["C", 0.336, 0.5042, 0.5411], ["C", 0.5037, 0.8366, 0.5406], ["C", 0.501, 0.3357, 0.5405], ["C", 0.6697, 0.6699, 0.5424], ["C", 0.8371, 0.0023, 0.5412], ["C", 0.669, 0.1676, 0.5406], ["C", 0.8337, 0.5009, 0.5413], ["C", 0.0011, 0.8346, 0.5406], ["C", 0.0028, 0.3353, 0.5427], ["Si", 0.1661, 0.6664, 0.5029], ["Si", 0.3332, 0.9998, 0.5025], ["Si", 0.1671, 0.1676, 0.5027], ["Si", 0.3336, 0.5005, 0.503], ["Si", 0.501, 0.8339, 0.5027], ["Si", 0.4999, 0.3338, 0.5027], ["Si", 0.6673, 0.6673, 0.5035], ["Si", 0.8337, 0.0002, 0.5031], ["Si", 0.6671, 0.1665, 0.5027], ["Si", 0.8334, 0.5002, 0.5031], ["Si", 0.9998, 0.8332, 0.5027], ["Si", 0.0005, 0.3336, 0.5036], ["C", 0.1667, 0.5, 0.4901], ["C", 0.3333, 0.8333, 0.4901], ["C", 0.1667, 1.0, 0.4901], ["C", 0.3333, 0.3333, 0.4901], ["C", 0.5, 0.6667, 0.4901], ["C", 0.5, 0.1667, 0.4901], ["C", 0.6667, 0.5, 0.4901], ["C", 0.8333, 0.8333, 0.4901], ["C", 0.6667, 1.0, 0.4901], ["C", 0.8333, 0.3333, 0.4901], ["C", 0.0, 0.6667, 0.4901], ["C", 0.0, 0.1667, 0.4901], ["Si", 0.1667, 0.5, 0.4519], ["Si", 0.3333, 0.8333, 0.4519], ["Si", 0.1667, 1.0, 0.4519], ["Si", 0.3333, 0.3333, 0.4519], ["Si", 0.5, 0.6667, 0.4519], ["Si", 0.5, 0.1667, 0.4519], ["Si", 0.6667, 0.5, 0.4519], ["Si", 0.8333, 0.8333, 0.4519], ["Si", 0.6667, 1.0, 0.4519], ["Si", 0.8333, 0.3333, 0.4519], ["Si", 0.0, 0.6667, 0.4519], ["Si", 0.0, 0.1667, 0.4519], ["C", 0.1667, 0.6667, 0.4391], ["C", 0.3333, 0.0, 0.4391], ["C", 0.1667, 0.1667, 0.4391], ["C", 0.3333, 0.5, 0.4391], ["C", 0.5, 0.8333, 0.4391], ["C", 0.5, 0.3333, 0.4391], ["C", 0.6667, 0.6667, 0.4391], ["C", 0.8333, 0.0, 0.4391], ["C", 0.6667, 0.1667, 0.4391], ["C", 0.8333, 0.5, 0.4391], ["C", 0.0, 0.8333, 0.4391], ["C", 0.0, 0.3333, 0.4391], ["Si", 0.1667, 0.6667, 0.401], ["Si", 0.3333, 0.0, 0.401], ["Si", 0.1667, 0.1667, 0.401], ["Si", 0.3333, 0.5, 0.401], ["Si", 0.5, 0.8333, 0.401], ["Si", 0.5, 0.3333, 0.401], ["Si", 0.6667, 0.6667, 0.401], ["Si", 0.8333, 0.0, 0.401], ["Si", 0.6667, 0.1667, 0.401], ["Si", 0.8333, 0.5, 0.401], ["Si", 0.0, 0.8333, 0.401], ["Si", 0.0, 0.3333, 0.401], ["C", 1.0, 0.5, 0.3884], ["C", 0.1667, 0.8333, 0.3884], ["C", 0.0, 0.0, 0.3884], ["C", 0.1667, 0.3333, 0.3884], ["C", 0.3333, 0.6667, 0.3884], ["C", 0.3333, 0.1667, 0.3884], ["C", 0.5, 0.5, 0.3884], ["C", 0.6667, 0.8333, 0.3884], ["C", 0.5, 1.0, 0.3884], ["C", 0.6667, 0.3333, 0.3884], ["C", 0.8333, 0.6667, 0.3884], ["C", 0.8333, 0.1667, 0.3884], ["Si", 1.0, 0.5, 0.3501], ["Si", 0.1667, 0.8333, 0.3501], ["Si", 0.0, 0.0, 0.3501], ["Si", 0.1667, 0.3333, 0.3501], ["Si", 0.3333, 0.6667, 0.3501], ["Si", 0.3333, 0.1667, 0.3501], ["Si", 0.5, 0.5, 0.3501], ["Si", 0.6667, 0.8333, 0.3501], ["Si", 0.5, 1.0, 0.3501], ["Si", 0.6667, 0.3333, 0.3501], ["Si", 0.8333, 0.6667, 0.3501], ["Si", 0.8333, 0.1667, 0.3501], ["C", 0.1667, 0.6667, 0.3374], ["C", 0.3333, 0.0, 0.3374], ["C", 0.1667, 0.1667, 0.3374], ["C", 0.3333, 0.5, 0.3374], ["C", 0.5, 0.8333, 0.3374], ["C", 0.5, 0.3333, 0.3374], ["C", 0.6667, 0.6667, 0.3374], ["C", 0.8333, 0.0, 0.3374], ["C", 0.6667, 0.1667, 0.3374], ["C", 0.8333, 0.5, 0.3374], ["C", 0.0, 0.8333, 0.3374], ["C", 0.0, 0.3333, 0.3374], ["H", 0.1667, 0.6667, 0.3158], ["H", 0.3333, 0.0, 0.3158], ["H", 0.1667, 0.1667, 0.3158], ["H", 0.3333, 0.5, 0.3158], ["H", 0.5, 0.8333, 0.3158], ["H", 0.5, 0.3333, 0.3158], ["H", 0.6667, 0.6667, 0.3158], ["H", 0.8333, 0.0, 0.3158], ["H", 0.6667, 0.1667, 0.3158], ["H", 0.8333, 0.5, 0.3158], ["H", 0.0, 0.8333, 0.3158], ["H", 0.0, 0.3333, 0.3158], ["Si", 0.9968, 0.4993, 0.9997], ["Si", 0.1646, 0.8349, 0.9983], ["Si", 0.999, 0.0002, 0.9997], ["Si", 0.167, 0.3342, 0.9998], ["Si", 0.3302, 0.6626, 0.9991], ["Si", 0.3337, 0.1664, 0.9993], ["Si", 0.4977, 0.4997, 0.0006], ["Si", 0.6677, 0.8309, 0.0006], ["Si", 0.4947, 0.9966, 0.0024], ["Si", 0.6659, 0.3298, 0.0007], ["Si", 0.8306, 0.6625, 0.0002], ["Si", 0.8294, 0.1626, 0.0008], ["C", 0.1649, 0.6664, 0.0114], ["C", 0.3302, 0.9987, 0.0132], ["C", 0.1656, 0.1663, 0.012], ["C", 0.332, 0.4987, 0.0131], ["C", 0.4987, 0.83, 0.012], ["C", 0.5006, 0.3338, 0.0121], ["C", 0.6656, 0.6644, 0.013], ["C", 0.8327, 0.9989, 0.0129], ["C", 0.6647, 0.1638, 0.0135], ["C", 0.8314, 0.4978, 0.013], ["C", 0.9965, 0.8319, 0.0118], ["C", 0.9976, 0.3318, 0.0117], ["Si", 0.1664, 0.6668, 0.0502], ["Si", 0.3321, 0.9995, 0.0509], ["Si", 0.1664, 0.1664, 0.0505], ["Si", 0.333, 0.4996, 0.0509], ["Si", 0.4994, 0.8321, 0.0508], ["Si", 0.5001, 0.3334, 0.0507], ["Si", 0.6665, 0.6661, 0.051], ["Si", 0.8334, 0.9998, 0.0511], ["Si", 0.6665, 0.1664, 0.0514], ["Si", 0.833, 0.4998, 0.051], ["Si", 0.9993, 0.8331, 0.0504], ["Si", 0.9996, 0.3331, 0.0506], ["C", 0.1667, 0.5, 0.0635], ["C", 0.3333, 0.8333, 0.0635], ["C", 0.1667, 1.0, 0.0635], ["C", 0.3333, 0.3333, 0.0635], ["C", 0.5, 0.6667, 0.0635], ["C", 0.5, 0.1667, 0.0635], ["C", 0.6667, 0.5, 0.0635], ["C", 0.8333, 0.8333, 0.0635], ["C", 0.6667, 1.0, 0.0635], ["C", 0.8333, 0.3333, 0.0635], ["C", 0.0, 0.6667, 0.0635], ["C", 0.0, 0.1667, 0.0635], ["Si", 0.1667, 0.5, 0.1017], ["Si", 0.3333, 0.8333, 0.1017], ["Si", 0.1667, 1.0, 0.1017], ["Si", 0.3333, 0.3333, 0.1017], ["Si", 0.5, 0.6667, 0.1017], ["Si", 0.5, 0.1667, 0.1017], ["Si", 0.6667, 0.5, 0.1017], ["Si", 0.8333, 0.8333, 0.1017], ["Si", 0.6667, 1.0, 0.1017], ["Si", 0.8333, 0.3333, 0.1017], ["Si", 0.0, 0.6667, 0.1017], ["Si", 0.0, 0.1667, 0.1017], ["C", 0.1667, 0.6667, 0.1145], ["C", 0.3333, 0.0, 0.1145], ["C", 0.1667, 0.1667, 0.1145], ["C", 0.3333, 0.5, 0.1145], ["C", 0.5, 0.8333, 0.1145], ["C", 0.5, 0.3333, 0.1145], ["C", 0.6667, 0.6667, 0.1145], ["C", 0.8333, 0.0, 0.1145], ["C", 0.6667, 0.1667, 0.1145], ["C", 0.8333, 0.5, 0.1145], ["C", 0.0, 0.8333, 0.1145], ["C", 0.0, 0.3333, 0.1145], ["Si", 0.1667, 0.6667, 0.1526], ["Si", 0.3333, 0.0, 0.1526], ["Si", 0.1667, 0.1667, 0.1526], ["Si", 0.3333, 0.5, 0.1526], ["Si", 0.5, 0.8333, 0.1526], ["Si", 0.5, 0.3333, 0.1526], ["Si", 0.6667, 0.6667, 0.1526], ["Si", 0.8333, 0.0, 0.1526], ["Si", 0.6667, 0.1667, 0.1526], ["Si", 0.8333, 0.5, 0.1526], ["Si", 0.0, 0.8333, 0.1526], ["Si", 0.0, 0.3333, 0.1526], ["C", 1.0, 0.5, 0.1652], ["C", 0.1667, 0.8333, 0.1652], ["C", 0.0, 0.0, 0.1652], ["C", 0.1667, 0.3333, 0.1652], ["C", 0.3333, 0.6667, 0.1652], ["C", 0.3333, 0.1667, 0.1652], ["C", 0.5, 0.5, 0.1652], ["C", 0.6667, 0.8333, 0.1652], ["C", 0.5, 1.0, 0.1652], ["C", 0.6667, 0.3333, 0.1652], ["C", 0.8333, 0.6667, 0.1652], ["C", 0.8333, 0.1667, 0.1652], ["Si", 1.0, 0.5, 0.2035], ["Si", 0.1667, 0.8333, 0.2035], ["Si", 0.0, 0.0, 0.2035], ["Si", 0.1667, 0.3333, 0.2035], ["Si", 0.3333, 0.6667, 0.2035], ["Si", 0.3333, 0.1667, 0.2035], ["Si", 0.5, 0.5, 0.2035], ["Si", 0.6667, 0.8333, 0.2035], ["Si", 0.5, 1.0, 0.2035], ["Si", 0.6667, 0.3333, 0.2035], ["Si", 0.8333, 0.6667, 0.2035], ["Si", 0.8333, 0.1667, 0.2035], ["C", 0.1667, 0.6667, 0.2162], ["C", 0.3333, 0.0, 0.2162], ["C", 0.1667, 0.1667, 0.2162], ["C", 0.3333, 0.5, 0.2162], ["C", 0.5, 0.8333, 0.2162], ["C", 0.5, 0.3333, 0.2162], ["C", 0.6667, 0.6667, 0.2162], ["C", 0.8333, 0.0, 0.2162], ["C", 0.6667, 0.1667, 0.2162], ["C", 0.8333, 0.5, 0.2162], ["C", 0.0, 0.8333, 0.2162], ["C", 0.0, 0.3333, 0.2162], ["H", 0.1667, 0.6667, 0.2378], ["H", 0.3333, 0.0, 0.2378], ["H", 0.1667, 0.1667, 0.2378], ["H", 0.3333, 0.5, 0.2378], ["H", 0.5, 0.8333, 0.2378], ["H", 0.5, 0.3333, 0.2378], ["H", 0.6667, 0.6667, 0.2378], ["H", 0.8333, 0.0, 0.2378], ["H", 0.6667, 0.1667, 0.2378], ["H", 0.8333, 0.5, 0.2378], ["H", 0.0, 0.8333, 0.2378], ["H", 0.0, 0.3333, 0.2378], ["O", 0.8527, 0.7017, 0.8655], ["O", 0.1603, 0.8484, 0.9662], ["O", 0.6779, 0.3162, 0.9672], ["O", 0.8179, 0.0934, 0.8133], ["Nb", 1.0, 0.2623, 0.74], ["Nb", 0.2852, 0.4018, 0.8002], ["O", 0.9713, 0.6658, 0.8141], ["Nb", 0.0182, 0.897, 0.8639], ["Nd", 0.5943, 0.8257, 0.8839], ["O", 0.3424, 0.0104, 0.6249], ["O", 0.3467, 0.3596, 0.7682], ["Nb", 0.5304, 0.1935, 0.6133], ["O", 0.7906, 0.7963, 0.797], ["O", 0.0707, 0.3318, 0.7805], ["O", 0.3013, 0.3411, 0.92], ["O", 0.8266, 0.1545, 0.5872], ["O", 0.6276, 0.091, 0.8723], ["O", 0.6317, 0.495, 0.7746], ["O", 0.3591, 0.2648, 0.7157], ["O", 0.1796, 0.6997, 0.629], ["Nb", 0.5041, 0.4188, 0.7405], ["O", 0.3411, 0.1717, 0.9671], ["O", 0.0753, 0.9745, 0.6902], ["O", 0.4627, 0.2611, 0.8732], ["O", 0.1832, 0.5072, 0.913], ["O", 0.0293, 0.513, 0.8665], ["O", 0.3433, 0.6959, 0.5856], ["O", 0.6874, 0.8273, 0.9674], ["O", 0.8232, 0.1354, 0.7439], ["O", 0.99, 0.0094, 0.9658], ["O", 0.0889, 0.1287, 0.7432], ["Nb", 0.8512, 0.0137, 0.9406], ["O", 0.994, 0.5131, 0.5878], ["O", 0.8769, 0.394, 0.8217], ["Nb", 0.629, 0.1371, 0.9446], ["O", 0.8585, 0.6726, 0.5875], ["O", 0.6095, 0.8188, 0.8362], ["O", 0.9822, 0.4336, 0.7327], ["O", 0.7665, 0.3122, 0.9188], ["O", 0.4891, 0.3218, 0.6303], ["Nb", 0.7155, 0.0081, 0.6148], ["O", 0.3369, 0.1644, 0.5858], ["O", 0.5284, 0.5766, 0.728], ["O", 0.2013, 0.1851, 0.6319], ["O", 0.7327, 0.414, 0.8675], ["O", 0.6779, 0.8582, 0.5874], ["O", 0.9105, 0.5994, 0.645], ["O", 0.7091, 0.5263, 0.8256], ["O", 0.6793, 0.4089, 0.7277], ["O", 0.3505, 0.7101, 0.8745], ["O", 0.1639, 0.8348, 0.5866], ["O", 0.9097, 0.6378, 0.7595], ["Nb", 0.5561, 0.4431, 0.8526], ["O", 0.1136, 0.3188, 0.8343], ["O", 0.0234, 0.9658, 0.8304], ["Nb", 0.9587, 0.2889, 0.813], ["O", 0.3483, 0.5824, 0.8003], ["O", 0.4959, 0.0043, 0.5861], ["Nb", 0.8515, 0.5026, 0.9393], ["O", 0.8385, 0.0082, 0.6369], ["Nb", 0.1604, 0.1516, 0.7088], ["Nb", 0.1695, 0.0325, 0.6118], ["O", 0.3278, 0.6453, 0.9663], ["Nb", 0.7992, 0.6287, 0.7916], ["O", 0.3528, 0.5096, 0.6369], ["Nb", 0.6173, 0.2358, 0.8871], ["Nb", 0.9176, 0.5769, 0.8483], ["O", 0.9755, 0.4954, 0.9665], ["O", 0.2586, 0.8411, 0.9112], ["Nb", 0.3545, 0.8278, 0.6127], ["O", 0.4988, 0.0051, 0.9689], ["O", 0.8432, 0.9443, 0.865], ["Nb", 0.0471, 0.7964, 0.6709], ["O", 0.1963, 0.345, 0.5875], ["O", 0.7885, 0.8342, 0.9208], ["O", 0.8138, 0.6412, 0.9664], ["O", 0.0745, 0.2646, 0.7032], ["O", 0.6727, 0.0091, 0.9248], ["O", 0.0306, 0.0111, 0.5857], ["O", 0.3993, 0.3753, 0.828], ["Nb", 0.6524, 0.6559, 0.9413], ["O", 0.5144, 0.8641, 0.6313], ["Nd", 0.2298, 0.0182, 0.9341], ["Nb", 0.187, 0.682, 0.8903], ["O", 0.6524, 0.3184, 0.5855], ["Nb", 0.3515, 0.3886, 0.6143], ["Nd", 0.1483, 0.2835, 0.8864], ["O", 0.4946, 0.4984, 0.5868], ["Nb", 0.9936, 0.6553, 0.6115], ["O", 0.5424, 0.5757, 0.8715], ["O", 0.8106, 0.143, 0.9669], ["O", 0.1111, 0.7778, 0.8628], ["O", 0.2141, 0.8242, 0.6778], ["O", 0.4924, 0.1324, 0.9197], ["O", 0.6577, 0.1551, 0.6307], ["Nb", 0.8767, 0.5297, 0.7281], ["O", 0.9834, 0.6129, 0.9155], ["O", 0.9301, 0.6553, 0.7001], ["O", 0.6888, 0.5242, 0.9235], ["O", 0.1755, 0.3516, 0.9668], ["Nb", 0.7941, 0.9163, 0.8271], ["O", 0.9716, 0.1492, 0.9172], ["O", 0.4999, 0.5173, 0.9669], ["Nb", 0.2986, 0.4915, 0.9402], ["O", 0.1249, 0.0447, 0.8892], ["O", 0.0482, 0.8654, 0.634], ["O", 0.4944, 0.6471, 0.9229]]}, "definitions": "The barrier for holes is the channel's valence edge less the insulator's, and that for electrons is the insulator's conduction edge less the channel's. By our own rule, the glass's valence edge passes over one filled level for every 20 anions, which in oxides usually puts it 0.2 to 0.7 eV under the highest, and with nitrogen can put it further. Its conduction edge passes over up to as many empty levels that are spread over fewer than ten atoms.", "run_times": ["r²SCAN and HSE06 on the channel's crystal in our DFT code (8 atoms): 8 s on 16 vCPUs (Intel Xeon).", "melt, quench and vibrations of the glass with PET-MAD, 6 runs (102 atoms): 1,834 to 2,018 s each on 4 vCPUs (AMD EPYC).", "r²SCAN relaxation of the glass in our DFT code, 6 runs (102 atoms): 202 to 1,557 s each on 16 vCPUs (AMD EPYC, Intel Xeon).", "levels of the glass in our DFT code, once with HSE06 and twice with dielectric-dependent PBE0, 6 runs (102 atoms): 469 to 1,595 s each on 16 vCPUs (AMD EPYC, Intel Xeon).", "melt and quench of the insulator on the channel with PET-MAD, 10 runs (275 atoms): 1,355 to 1,868 s each on 16 vCPUs (AMD EPYC).", "r²SCAN relaxation of the stack in our DFT code, 10 runs (371 atoms): 282 to 1,020 s each on 16 vCPUs (AMD EPYC, Intel Xeon)."]}